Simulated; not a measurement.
{"formula": "AgIn3As2S2", "space_group": "P-4m2", "property": "spin–orbit splittings at the band edges", "method": {"name": "r²SCAN with spin–orbit coupling", "program": "dft", "known_error": "In our tests on 11 semiconductors with no atom heavier than tellurium, r²SCAN's split-off energies were typically 5% under the measured ones (in Carrier and Wei, arXiv:cond-mat/0403409), while its gaps are usually too narrow, and its spin splittings have had only one test against measurement (Sakano et al., arXiv:1205.3005)."}, "notes": ["The bands, and so the gap, were made self-consistent with spin–orbit coupling, with no atom moved.", "The remaining notes are on the crystal's structure and ground state.", "r²SCAN+rVV10 puts Cu's and Ag's filled d levels too high, so such a compound's gap is typically 0.6 to 1.1 eV too narrow, and can close."], "caution": "Some of these results are doubtful; see the notes after them.", "values": {"r²SCAN_gap_without_the_coupling_eV": 0.22, "r²SCAN_gap_with_the_coupling_eV": 0.19, "valence_top_at": "Γ", "conduction_bottom_at": "Γ", "valence_spin_splitting_meV": 2, "valence_spin_splitting_coefficient_α_eV_Å": 0.43, "conduction_spin_splitting_meV": 2, "conduction_spin_splitting_coefficient_α_eV_Å": 0.48}, "structure": {"cell": {"a": 4.204, "c": 11.838}, "sites": [["Ag", "1a", 0, 0, 0], ["In", "1d", 0, 0, 0.5], ["In", "2f", 0.5, 0.5, 0.2386], ["As", "2g", 0, 0.5, 0.3689], ["S", "2g", 0, 0.5, 0.8788]], "relaxed_in": "r²SCAN+rVV10", "starting_structure": "a calculated one, made by putting other elements into a structure from the Materials Project or the Crystallography Open Database and relaxing it with the learned potential PET-OMat"}, "ground_state": {"method": "r²SCAN+rVV10", "program": "dft", "energy_above_hull_meV_per_atom": 42, "magnetic_order": "none"}, "notes_on_the_results": {"notes": ["r²SCAN's gap with the coupling, 0.19 eV, is well under HSE06's with spin–orbit coupling, 0.62, which can make the spin splittings many times too large.", "Without the coupling, the valence edge at Γ has three levels within 207 meV. With it, the second pair of levels there lies 47 meV lower than the first, and the third 232 meV lower. The closest fit to one threefold level has a split-off energy of 63 meV. That doesn't count as a value, since unrelated levels can fit an energy so far under their spread by chance.", "Without the coupling, the conduction edge isn't a threefold level that lies clear of the other bands, so it gets no split-off energy.", "Spins at the valence edge: the band's two branches lie 2.4 meV apart. Near Γ they part by 2αk, with a linear coefficient α of 0.43 eV Å across [0 0 1] and next to nothing along it. The two branches carry next to no spin. What they have is about 3% of a full spin, and its share on one axis, 50%, doesn't count.", "Spins at the conduction edge: the band's two branches lie 1.9 meV apart. Near Γ they part by 2αk, with a linear coefficient α of 0.48 eV Å across [0 0 1] and next to nothing along it. The spins turn the opposite way to k as k goes round the point, in Dresselhaus's pattern. Their component along any one axis makes up at most 50% of their squared length, with each direction of k weighted by its splitting squared."]}, "run_times": {"this_property": ["r²SCAN single point, 2 runs (8 atoms): 6 s (50 k-points) and 13 s (196 k-points) on 4 vCPUs (AMD EPYC).", "r²SCAN single point with band energies, 3 runs (8 atoms, 128 k-points): from 6 s (bands at 3 k-points) to 26 s (bands at 85 k-points) on 4 vCPUs (AMD EPYC), summing to 40 s.", "r²SCAN+SOC single point with band energies (8 atoms, 100 k-points, with a search for the band edges): 2.2 min on 16 vCPUs (AMD EPYC).", "Together these used 39 vCPU-minutes."]}}